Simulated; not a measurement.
{"material": "HfO2 with Al on 6.25% of the cation sites and Ta on 6.25% of the cation sites, stress-free", "wanted": "its permittivity, stiffness and piezoelectric constants", "series": ["Fluorite oxides with 2 Al on cation sites and 2 Ta on cation sites, in a cell of 32 formula units, stress-free: the host changes", "HfO2 with 2 Al on cation sites and 2 X on cation sites, in a cell of 32 formula units, stress-free: the element X changes", "HfO2 with n Al on cation sites and n Ta on cation sites, in a cell of 32 formula units, stress-free: the number n changes", "HfO2 with 2 X on cation sites and 2 Ta on cation sites, in a cell of 32 formula units, stress-free: the element X changes"], "method": "Plane-wave PAW DFT in our DFT code, at 0 K, in a neutral periodic cell of 32 formula units, Hf28Al2Ta2O64, with a smooth cutoff centred at 570 eV (510 in HSE06). Structures were searched with the learned potential PET-MAD, and relaxed on the forces of r²SCAN+rVV10. The cations are in one fixed quasi-random arrangement. The search for the tetragonal phase leans against forms in which Hf and Zr lose their eighth bond, so such a form can lie lower. The cell's edges are relaxed and its angles held, but for the monoclinic one. Values in r²SCAN, PBEsol, LDA and HSE06 are each relaxed again in that functional, on its own lattice. Gaps are between the last filled and the first empty level on four k-points that include Γ, after a search for lower electronic states. Optical permittivities and Born charges are by perturbation theory, on k-points that our DFT code refines. The ions' harmonic response, the stiffness and the Berry phases are by finite differences on the k-point (¼, ¼, ¼), and in HSE06 on those four points.", "definitions": "Permittivities are relative and at fixed strain, stiffnesses are at fixed field, and piezoelectric constants are the proper ones. All are those of one domain, with no part from moving walls, hopping defects or a change of phase. Axes 1, 2 and 3 are x, y and z, which lie along or near each cell's a, b and c. In the polar phase a is the long axis, and c points along the polarisation as counted from the fluorite structure. The tetragonal phase has a cell like the fluorite's, and its fourfold axis is that of its largest shift, which is usually a. d33f is along c, with the plane across it clamped. A mean is a third of the trace. The effective polar frequency is that at which one vibration with all the Born charges' strength would give the ions' part of the permittivity. The shifts are means along axis 3, for a field or a strain along it, and linearity is tested only there. Coordinations are Hoppe's effective ones.", "known_errors": ["Mean errors of r²SCAN+rVV10 against measurements at room temperature, with marks that were set beforehand: monoclinic and polar fluorites' static permittivity, 17% on 4 values (mark 25%); bulk yttria-stabilised zirconia's static permittivity, 21% on 4 values (mark 20%) and 44% on 1 change with doping, which misses; doped tetragonal and cubic films' static permittivity, 41% on 6 values (mark 25%), which misses; yttria-stabilised zirconia's optical permittivity, 9% on 1 value (mark 10%).", "For HfO2 and its alloys alone, the sizes were off by these amounts: static permittivity −31 to +145% (8 values).", "For ZrO2 and its alloys alone, the sizes were off by these amounts: static permittivity −11 to +27% (6 values); optical permittivity +9% (1 value).", "Laboratories differ by up to about half on these permittivities. Stiffnesses, piezoelectric constants, strained films and uncompensated vacancies weren't checked against measurements.", "Against denser k-meshes, in one or two doped cells, the semilocal permittivities, stiffnesses and e33 moved by 0.2% at most, and the shears' e by under 2%, but the one k-point splits tetragonal HfO2's two equal principal values by up to 6%.", "In 16 polar cells VASP, along our DFT code's patterns of shifts, differed on average by 2.9% in the ions' part of ε33, 3.7% in e33 and 0.6% in C33.", "In 3 doped hafnias, the standard deviation between two or three quasi-random arrangements was 0 to 2% in the monoclinic phase's mean static permittivity, 1 to 5% in the polar one's, 18 to 39% in the tetragonal one's and 7 to 43% in e33.", "In 5 doped zirconias, the standard deviation between two or three quasi-random arrangements was 0 to 1% in the monoclinic phase's mean static permittivity, 1 to 10% in the polar one's, 2 to 7% in the tetragonal one's and 3 to 32% in e33."], "doubts": ["Some of these results are doubtful; see the notes after them."], "phases": {"polar orthorhombic (Pca2₁)": {"mean_static_permittivity": {"r²SCAN+rVV10": 21.8, "r²SCAN": 22.9, "PBEsol": 23.1, "LDA": 21.7, "HSE06": 22.3}, "static_permittivity_11_22_33": {"r²SCAN+rVV10": [18.7, 23.7, 23.1], "r²SCAN": [19.1, 25.2, 24.4], "PBEsol": [19.8, 25.5, 24.0], "LDA": [18.9, 23.9, 22.3], "HSE06": [18.6, 24.3, 24.0]}, "mean_optical_permittivity": {"r²SCAN+rVV10": 4.72, "r²SCAN": 4.69, "PBEsol": 5.13, "LDA": 5.15, "HSE06": 4.41}, "e33_C_per_m2": {"r²SCAN+rVV10": -1.57, "r²SCAN": -1.58, "PBEsol": -1.51, "LDA": -1.58, "HSE06": -1.66}, "e31_C_per_m2": {"r²SCAN+rVV10": -2.39, "r²SCAN": -2.89, "PBEsol": -2.27, "LDA": -1.84, "HSE06": -3.0}, "e32_C_per_m2": {"r²SCAN+rVV10": -1.68, "r²SCAN": -1.73, "PBEsol": -1.6, "LDA": -1.53, "HSE06": -1.7}, "e15_C_per_m2": {"r²SCAN+rVV10": -0.41, "r²SCAN": -0.54, "PBEsol": -0.39, "LDA": -0.29, "HSE06": -0.58}, "e24_C_per_m2": {"r²SCAN+rVV10": 0.67, "r²SCAN": 0.67, "PBEsol": 0.72, "LDA": 0.74, "HSE06": 0.57}, "d33_pm_per_V": {"r²SCAN+rVV10": -2.0, "r²SCAN": -1.8, "PBEsol": -2.0, "LDA": -2.4, "HSE06": -2.2}, "d31_pm_per_V": {"r²SCAN+rVV10": -5.6, "r²SCAN": -8.5, "PBEsol": -5.5, "LDA": -3.3, "HSE06": -9.5}, "d32_pm_per_V": {"r²SCAN+rVV10": -1.7, "r²SCAN": -1.3, "PBEsol": -1.6, "LDA": -1.7, "HSE06": -1.0}, "d15_pm_per_V": {"r²SCAN+rVV10": -4.8, "r²SCAN": -7.3, "PBEsol": -4.9, "LDA": -3.1, "HSE06": -8.4}, "d24_pm_per_V": {"r²SCAN+rVV10": 7.3, "r²SCAN": 7.4, "PBEsol": 8.5, "LDA": 8.3, "HSE06": 6.1}, "d33f_pm_per_V": {"r²SCAN+rVV10": -3.88, "r²SCAN": -3.95, "PBEsol": -3.9, "LDA": -3.92, "HSE06": -4.15}, "C11_C22_C33_GPa": {"r²SCAN+rVV10": [350, 405, 406], "r²SCAN": [306, 401, 403], "PBEsol": [339, 387, 387], "LDA": [389, 408, 403], "HSE06": [291, 405, 405]}, "C23_C13_C12_GPa": {"r²SCAN+rVV10": [132, 98, 131], "r²SCAN": [130, 82, 115], "PBEsol": [129, 99, 130], "LDA": [138, 118, 152], "HSE06": [129, 74, 111]}, "C44_C55_C66_GPa": {"r²SCAN+rVV10": [93, 85, 126], "r²SCAN": [91, 74, 119], "PBEsol": [86, 79, 119], "LDA": [91, 91, 129], "HSE06": [92, 70, 118]}, "Hill_bulk_and_shear_moduli_GPa": {"r²SCAN+rVV10": [208, 112], "r²SCAN": [193, 106], "PBEsol": [202, 105], "LDA": [224, 113], "HSE06": [188, 105]}, "gap_eV": {"r²SCAN+rVV10": 4.28, "r²SCAN": 4.28, "PBEsol": 3.78, "LDA": 3.76, "HSE06": 5.48}, "lattice_constants_A": {"r²SCAN+rVV10": [5.233, 4.979, 5.021], "r²SCAN": [5.256, 4.991, 5.036], "PBEsol": [5.23, 4.981, 5.019], "LDA": [5.178, 4.941, 4.975], "HSE06": [5.256, 4.993, 5.038]}, "what_explains_them_in_r²SCAN+rVV10": {"volume_per_cation_site_A3": 32.71, "density_g_per_cm3": 10.214, "by_element": {"Al": {"coordination": 5.6, "bond_A": 1.964, "bader_charge_e": 2.6, "mean_born_charge_e": 3.44, "shift_against_O_pm_per_MV_per_cm": 0.44, "shift_against_O_pm_per_percent_of_strain": -0.59}, "Hf": {"coordination": 6.7, "bond_A": 2.124, "bader_charge_e": 2.73, "mean_born_charge_e": 5.19, "shift_against_O_pm_per_MV_per_cm": 0.77, "shift_against_O_pm_per_percent_of_strain": -1.15}, "Ta": {"coordination": 6.5, "bond_A": 2.035, "bader_charge_e": 3.04, "mean_born_charge_e": 6.13, "shift_against_O_pm_per_MV_per_cm": 0.62, "shift_against_O_pm_per_percent_of_strain": -0.69}, "O": {"coordination": 3.3, "bond_A": 2.106, "bader_charge_e": -1.37, "mean_born_charge_e": -2.57}}, "largest_shear_stress_that_the_held_shape_leaves_GPa": 1.7, "anions'_mean_polar_shift_A": 0.258, "effective_polar_frequency_per_cm": 306, "ions'_part_of_the_permittivity_33": {"linear": 18.5, "between fields of ±1 MV/cm": 18.5}, "with_the_ions_clamped": {"e33_C_per_m2": 0.59, "C33_GPa": 464}, "ions'_part_of_e33_C_per_m2": {"linear": -2.16, "between strains of ±0.5%": -2.16}}}, "tetragonal (P4₂/nmc)": {"mean_static_permittivity": {"r²SCAN+rVV10": 24.7, "r²SCAN": 22.9, "PBEsol": 24.1, "LDA": 28.7, "HSE06": 21.8}, "static_permittivity's_principal_values": {"r²SCAN+rVV10": [16.1, 26.8, 31.0], "r²SCAN": [16.2, 25.0, 27.6], "PBEsol": [17.1, 26.5, 28.6], "LDA": [17.4, 29.7, 38.9], "HSE06": [16.0, 23.5, 25.7]}, "mean_optical_permittivity": {"r²SCAN+rVV10": 4.64, "r²SCAN": 4.6, "PBEsol": 5.01, "LDA": 5.09, "HSE06": 4.32}, "Hill_bulk_and_shear_moduli_GPa": {"r²SCAN+rVV10": [140, 55]}, "gap_eV": {"r²SCAN+rVV10": 4.3, "r²SCAN": 4.34, "PBEsol": 3.8, "LDA": 3.71, "HSE06": 5.52}, "lattice_constants_A": {"r²SCAN+rVV10": [5.221, 5.026, 5.063], "r²SCAN": [5.245, 5.042, 5.082], "PBEsol": [5.217, 5.031, 5.073], "LDA": [5.147, 4.984, 5.015], "HSE06": [5.241, 5.045, 5.087]}, "share_of_Hf_and_Zr_with_eight_bonds_of_those_that_vacancies_allow": {"r²SCAN+rVV10": 0.29, "r²SCAN": 0.18, "PBEsol": 0.18, "LDA": 0.43, "HSE06": 0.18}, "what_explains_them_in_r²SCAN+rVV10": {"volume_per_cation_site_A3": 33.21, "density_g_per_cm3": 10.059, "by_element": {"Al": {"coordination": 4.0, "bond_A": 1.799, "bader_charge_e": 2.59, "mean_born_charge_e": 3.24, "shift_against_O_pm_per_MV_per_cm": 1.1}, "Hf": {"coordination": 6.3, "bond_A": 2.114, "bader_charge_e": 2.73, "mean_born_charge_e": 5.15, "shift_against_O_pm_per_MV_per_cm": 1.11}, "Ta": {"coordination": 6.3, "bond_A": 2.029, "bader_charge_e": 3.04, "mean_born_charge_e": 6.08, "shift_against_O_pm_per_MV_per_cm": 1.0}, "O": {"coordination": 3.0, "bond_A": 2.085, "bader_charge_e": -1.37, "mean_born_charge_e": -2.54}}, "largest_shear_stress_that_the_held_shape_leaves_GPa": 0.4, "anions'_mean_tetragonal_shift_along_a_b_c_A": [0.35, 0.01, 0.02], "effective_polar_frequency_per_cm": 278, "ions'_part_of_the_permittivity_33": {"linear": 26.1, "between fields of ±1 MV/cm": 26.4}}}, "monoclinic (P2₁/c)": {"mean_static_permittivity": {"r²SCAN+rVV10": 17.9, "r²SCAN": 18.3, "PBEsol": 18.8, "LDA": 18.0, "HSE06": 17.7}, "static_permittivity's_principal_values": {"r²SCAN+rVV10": [14.8, 18.7, 20.2], "r²SCAN": [15.2, 19.0, 20.7], "PBEsol": [15.6, 19.6, 21.4], "LDA": [14.8, 18.8, 20.4], "HSE06": [15.0, 18.3, 19.9]}, "mean_optical_permittivity": {"r²SCAN+rVV10": 4.58, "r²SCAN": 4.55, "PBEsol": 4.96, "LDA": 4.98, "HSE06": 4.27}, "Hill_bulk_and_shear_moduli_GPa": {"r²SCAN+rVV10": [207, 98]}, "gap_eV": {"r²SCAN+rVV10": 4.09, "r²SCAN": 4.13, "PBEsol": 3.59, "LDA": 3.56, "HSE06": 5.32}, "lattice_constants_A": {"r²SCAN+rVV10": [5.272, 5.068, 5.123], "r²SCAN": [5.298, 5.087, 5.124], "PBEsol": [5.27, 5.07, 5.126], "LDA": [5.214, 5.023, 5.091], "HSE06": [5.3, 5.096, 5.121]}, "what_explains_them_in_r²SCAN+rVV10": {"angles_deg": [90.0, 90.0, 99.0], "volume_per_cation_site_A3": 33.8, "density_g_per_cm3": 9.883, "by_element": {"Al": {"coordination": 5.4, "bond_A": 1.948, "bader_charge_e": 2.6, "mean_born_charge_e": 3.48, "shift_against_O_pm_per_MV_per_cm": 0.8}, "Hf": {"coordination": 6.6, "bond_A": 2.119, "bader_charge_e": 2.72, "mean_born_charge_e": 5.13, "shift_against_O_pm_per_MV_per_cm": 0.51}, "Ta": {"coordination": 6.6, "bond_A": 2.038, "bader_charge_e": 3.04, "mean_born_charge_e": 6.21, "shift_against_O_pm_per_MV_per_cm": 0.5}, "O": {"coordination": 3.3, "bond_A": 2.104, "bader_charge_e": -1.37, "mean_born_charge_e": -2.55}}, "largest_shear_stress_that_the_held_shape_leaves_GPa": 1.1, "effective_polar_frequency_per_cm": 343, "ions'_part_of_the_permittivity_33": {"linear": 14.0, "between fields of ±1 MV/cm": 14.0}}}}, "changes": {"from": "HfO2, stress-free", "the polar phase's mean static permittivity": {"r²SCAN+rVV10": 0.9, "r²SCAN": 1.3, "PBEsol": 0.8, "LDA": 0.6, "HSE06": 1.5, "methods_agree_on_the_sign": "yes"}, "the polar phase's e33, in C/m²": {"r²SCAN+rVV10": -0.17, "r²SCAN": -0.31, "PBEsol": -0.17, "LDA": -0.11, "HSE06": -0.36, "methods_agree_on_the_sign": "yes"}, "the polar phase's d33 with its plane clamped, in pm/V": {"r²SCAN+rVV10": -0.46, "r²SCAN": -0.85, "PBEsol": -0.48, "LDA": -0.28, "HSE06": -1.04, "methods_agree_on_the_sign": "yes"}, "the tetragonal phase's mean static permittivity": {"r²SCAN+rVV10": -54.9, "r²SCAN": -99.2, "PBEsol": -61.3, "LDA": -27.5, "HSE06": -59.5, "methods_agree_on_the_sign": "yes"}, "the monoclinic phase's mean static permittivity": {"r²SCAN+rVV10": 0.6, "r²SCAN": 0.7, "PBEsol": 0.6, "LDA": 0.5, "HSE06": 0.7, "methods_agree_on_the_sign": "yes"}}, "r²SCAN+rVV10_structure_of_the_polar_phase": {"cell_A": [[10.467, 0.0, 0.0], [0.0, 9.958, 0.0], [0.0, 0.0, 10.042]], "fractional_positions": {"Al": "0.9696 0.0028 0.9843; 0.4654 0.5052 0.4867", "Hf": "0.9819 0.9883 0.5044; 0.0164 0.7641 0.7584; 0.0170 0.7637 0.2483; 0.9863 0.4889 0.0004; 0.9899 0.4927 0.4987; 0.0181 0.2548 0.7480; 0.0171 0.2504 0.2448; 0.7636 0.9901 0.7523; 0.7707 0.9919 0.2468; 0.7388 0.7600 0.0021; 0.7309 0.7521 0.5004; 0.7691 0.4933 0.2526; 0.7318 0.2560 0.0059; 0.7368 0.2594 0.5015; 0.4891 0.9923 0.9974; 0.4856 0.9901 0.5034; 0.5140 0.7499 0.7438; 0.5170 0.7574 0.2507; 0.4833 0.4900 0.0050; 0.5170 0.2629 0.7489; 0.2662 0.9896 0.7551; 0.2678 0.9897 0.2479; 0.2351 0.7592 0.0014; 0.2321 0.7588 0.5023; 0.2709 0.4914 0.7469; 0.2638 0.4917 0.2512; 0.2305 0.2497 0.9982; 0.2377 0.2576 0.4988", "Ta": "0.7703 0.4894 0.7520; 0.5161 0.2663 0.2616", "O": "0.8654 0.8587 0.8769; 0.8813 0.8515 0.6272; 0.8647 0.8539 0.3752; 0.8934 0.8642 0.1207; 0.9321 0.5874 0.8190; 0.8153 0.5847 0.5778; 0.9336 0.5920 0.3227; 0.8181 0.5890 0.0723; 0.8602 0.3571 0.8722; 0.8932 0.3594 0.6261; 0.8646 0.3569 0.3757; 0.8843 0.3535 0.1240; 0.9320 0.0901 0.8216; 0.8160 0.0907 0.5751; 0.9301 0.0917 0.3269; 0.8206 0.0891 0.0659; 0.6154 0.8838 0.8723; 0.6323 0.8884 0.6234; 0.6166 0.8982 0.3734; 0.6397 0.8942 0.1231; 0.6890 0.6504 0.8147; 0.5630 0.6444 0.5646; 0.6849 0.6607 0.3188; 0.5700 0.6579 0.0699; 0.6195 0.3992 0.8811; 0.6574 0.3811 0.6434; 0.6014 0.3958 0.3918; 0.6311 0.3927 0.1373; 0.6779 0.1538 0.8324; 0.5698 0.1575 0.5726; 0.6816 0.1696 0.3145; 0.5646 0.1620 0.0832; 0.3661 0.8541 0.8753; 0.3830 0.8539 0.6260; 0.3671 0.8593 0.3754; 0.3938 0.8565 0.1236; 0.4339 0.5889 0.8262; 0.3191 0.5904 0.5660; 0.4322 0.5902 0.3218; 0.3166 0.5869 0.0730; 0.3664 0.3526 0.8765; 0.3995 0.3682 0.6197; 0.3676 0.3575 0.3747; 0.3889 0.3482 0.1317; 0.4352 0.0897 0.8186; 0.3185 0.0901 0.5718; 0.4383 0.1028 0.3217; 0.3188 0.0851 0.0664; 0.1079 0.9013 0.8912; 0.1318 0.8954 0.6328; 0.1152 0.8969 0.3807; 0.1501 0.8776 0.1389; 0.1840 0.6622 0.8184; 0.0659 0.6613 0.5744; 0.1814 0.6573 0.3260; 0.0675 0.6545 0.0709; 0.1146 0.3934 0.8727; 0.1415 0.3929 0.6226; 0.1152 0.3911 0.3723; 0.1354 0.3871 0.1226; 0.1858 0.1614 0.8159; 0.0679 0.1592 0.5681; 0.1864 0.1596 0.3175; 0.0643 0.1426 0.0660"}}, "notes_on_the_results": {"doubts": ["In every method the tetragonal cell has distorted with the cell's own period, and only 18 to 43% of the Hf and Zr that could have eight bonds keep them. That can halve its permittivity."]}, "run_times": ["one phase's search with PET-MAD, and its r²SCAN+rVV10 relaxations in our DFT code, 6 runs (96 atoms): 275 to 509 s each on 4 vCPUs (AMD EPYC).", "r²SCAN+rVV10 relaxations and responses to fields and strains, for 3 phases, in our DFT code (96 atoms): 3,081 s on 16 vCPUs (AMD EPYC).", "the phases relaxed again in r²SCAN, in our DFT code, with steps from PET-MAD (96 atoms): 230 s on 8 vCPUs (AMD EPYC).", "r²SCAN relaxations and responses to fields and strains, for 3 phases, in our DFT code (96 atoms): 2,365 s on 16 vCPUs (Intel Xeon).", "the phases relaxed again in PBEsol, in our DFT code, with steps from PET-MAD (96 atoms): 121 s on 8 vCPUs (AMD EPYC).", "PBEsol relaxations and responses to fields and strains, for 3 phases, in our DFT code (96 atoms): 1,511 s on 16 vCPUs (AMD EPYC).", "the phases relaxed again in LDA, in our DFT code, with steps from PET-MAD (96 atoms): 260 s on 8 vCPUs (AMD EPYC).", "LDA relaxations and responses to fields and strains, for 3 phases, in our DFT code (96 atoms): 1,442 s on 16 vCPUs (AMD EPYC).", "HSE06 relaxations and responses to fields and strains, for 3 phases, in our DFT code (96 atoms): 463 s on one H200."]}